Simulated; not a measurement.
{"formula": "BiSn2Te3", "space_group": "Immm", "property": "Mössbauer parameters", "of": {"nucleus": "119Sn"}, "method": {"name": "r²SCAN+rVV10", "program": "dft", "known_error": "In our tests its isomer shifts missed 27 measured ones by 0.12 mm/s on average, and its splittings were typically a quarter off, and too large for tin(II)."}, "notes": ["The parameters are for atoms at rest. Velocities are for the γ ray of 23.87 keV. The splitting has the sign of eQVzz, for the excited level's tabulated quadrupole moment Q of −132 mb (Stone, IAEA, INDC(NDS)-0833, 2021).", "The isomer shift is against CaSnO₃ or SnO₂, from the density at the nucleus by a straight line that is fitted to the measured shifts of 27 sites. How well it ranks similar crystals hasn't been tested.", "Spin–orbit coupling is left out, which can move the gradients at and beside Bi, Sn and Te. In our tests it moved some heavy elements' by next to nothing, and Bi's in Bi₂Se₃ by over half."], "values": {"sites": {"Sn": {"isomer_shift_mm_per_s": 3.4, "quadrupole_splitting_mm_per_s": -0.22, "Vzz_1e21_V_per_m2": 2.6, "asymmetry": 0.04, "Vzz_axis": "along b (towards a neighbouring Te)"}}}, "structure": {"cell": {"a": 4.694, "b": 6.374, "c": 12.84}, "sites": [["Bi", "2a", 0, 0, 0], ["Sn", "4i", 0, 0, 0.3335], ["Te", "2d", 0.5, 0, 0.5], ["Te", "4j", 0.5, 0, 0.1675]], "relaxed_in": "r²SCAN+rVV10", "starting_structure": "a calculated one from the Alexandria database"}, "ground_state": {"method": "r²SCAN+rVV10", "program": "dft", "energy_above_hull_meV_per_atom": 77, "magnetic_order": "none"}, "notes_on_the_results": {"notes": ["At Sn, a coarser mesh of k-points changes the quadrupole splitting by 0.02 mm/s.", "By Löwdin's projections, Sn's valence shell holds 1.87 s and 2.03 p electrons, of which the p orbital along the axis of Vzz holds 0.66 electrons, and the two across it 0.68 each on average. These counts move charge from anions to cations, so they compare only between sites with like neighbours, and to about 0.03 electron. In our tests an imbalance of under 0.2 electron followed the gradient poorly. In a few test crystals an s electron was worth about +3.6 mm/s of shift, and a p electron −0.4.", "The remaining notes are on the crystal's structure and ground state.", "Spin–orbit coupling takes the ground state's density of states at the Fermi level from 0.39 to 0.24 per eV per atom."]}, "run_times": {"this_property": ["r²SCAN+rVV10 single point with electric field gradients, 2 runs (6 atoms): 9 s (1,024 k-points) and 19 s (2,560 k-points) on 16 vCPUs (Intel Xeon).", "r²SCAN+rVV10 single point (6 atoms, 480 k-points): 17 s on 4 vCPUs (AMD EPYC).", "Together these used 8.6 vCPU-minutes."]}}